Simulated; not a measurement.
{"formula": "Ni0.25Mg1.75GeO4", "space_group": "Fd-3m", "property": "random alloy", "of": {"alloy": "(Ni1-xMgx)2GeO4", "x": 0.875}, "method": {"name": "r²SCAN+U (U = 2.4 eV on Ni) on a special quasirandom cell of 56 atoms, at 0 K and without the entropy of mixing; the gap is HSE06's without spin–orbit coupling, from that cell's highest filled level to its lowest empty one", "program": "The DFT code, and icet 4.0 for the arrangement", "known_error": "In our tests on 44 magnetic insulators of 3d metals, HSE06 missed the measured gap, mostly an edge of absorption, by 0.7 eV on average, and was usually too wide."}, "notes": ["The gap is that of one small arrangement, whose outermost levels may lie on a few atoms, so it can differ in a larger cell.", "In our tests two codes' mixing energies differed by up to 1.3 meV per atom, which here would be 0.04 eV in the interaction parameter.", "r²SCAN+U can choose the wrong magnetic order for an end member, or give one to a crystal that really has none.", "The cell holds only 2 Ni atoms, so it is a rough stand-in for a random alloy.", "The distances are means over each shared site's 6 nearest atoms.", "The formation energy is relative to hcp Mg, Ni's fitted energy, diamond Ge and O₂'s fitted energy."], "structure": {"origin_choice": 2, "cell": {"a": 8.246}, "sites": [[{"Ni": 0.125, "Mg": 0.875}, "16c", 0, 0, 0], ["Ge", "8b", 0.375, 0.375, 0.375], ["O", "32e", 0.2503, 0.2503, 0.2503]], "relaxed_in": "r²SCAN+U", "starting_structure": "one between the relaxed Ni2GeO4 and Mg2GeO4, both begun in the structure of Ni2GeO4, which is a calculated one from the Materials Project"}, "values": {"band_gap_eV": 4.59, "mixing_energy_meV_per_atom": -2.7, "interaction_parameter_eV_per_shared_site": -0.087, "formation_energy_eV_per_atom": -2.522, "net_spin_moment_μB_per_atom": 0.0, "mean_sizes_of_spin_moments_in_atomic_spheres_μB": {"Ni": 1.69}, "density_g_per_cm3": 4.59, "volume_Å3_per_atom": 10.01, "volume_above_vegards_law_percent": 0.0, "mean_nearest_neighbour_distances_Å": {"Ni–O": 2.07, "Mg–O": 2.06}}, "ground_state": {"method": "r²SCAN+U", "program": "dft", "energy_above_hull_meV_per_atom": 0}, "notes_on_the_results": {"notes": ["The cell's spins were started in the antiferromagnetic order that was found for Ni2GeO4. No other start was tried, so a lower state may exist, and a real alloy's spins may be disordered. The mixing energy is taken from each end member's own lowest state, which for Mg2GeO4 has no moments.", "The search for the arrangement kept half of the Mg atoms on the sites of each direction of spin, as a random alloy has them on average.", "The structure is the supercell's average, in Ni2GeO4's symmetry, and the atoms lie up to 0.03 Å from its sites. A learned potential took the relaxation's first steps, and DFT finished it."]}, "run_times": {"this_property": ["r²SCAN+U single point, 10 runs: from 4 s (14 atoms, 4×4×4 k-mesh, spin-polarised) to 78 s (28 atoms, 216 k-points, spin-polarised) on 4 vCPUs, summing to 3.8 min.", "r²SCAN+U single point (56 atoms, 96 k-points, spin-polarised): 10 min on 16 vCPUs (Intel Xeon).", "r²SCAN+U relaxation (14 atoms, 4×4×4 k-mesh, spin-polarised, 5 steps): 8 s on 4 vCPUs (Intel Xeon 6975P-C).", "r²SCAN+U relaxation (56 atoms, 3×3×3 k-mesh, spin-polarised, 4 steps): 73 s on 16 vCPUs (Intel Xeon).", "r²SCAN+U single point with band energies (28 atoms, 216 k-points, bands at 64 k-points, spin-polarised): 4 s on one H100 GPU.", "r²SCAN+U single point with band energies (28 atoms, 216 k-points, bands at 6 k-points, spin-polarised): 54 s on 4 vCPUs (AMD EPYC 9R45).", "r²SCAN+U single point with band energies, 2 runs (56 atoms, 96 k-points, spin-polarised): 3.5 min (bands at 14 k-points) and 12 min (bands at 96 k-points) on 16 vCPUs (Intel Xeon).", "The learned potential PET-MAD, first guess at the structure, which DFT may not use (14 atoms): 11 s on 4 vCPUs (AMD EPYC).", "r²SCAN single point, 3 runs (14 atoms): from 8 s (4×4×4 k-mesh, spin-polarised) to 11 s (7×7×7 k-mesh) on 4 vCPUs (Intel Xeon), summing to 28 s.", "r²SCAN relaxation, 2 runs (14 atoms, 4×4×4 k-mesh): 8 s (4 steps) and 9 s (6 steps) on 4 vCPUs (Intel Xeon).", "r²SCAN single point with band energies, 2 runs (14 atoms, 7×7×7 k-mesh): 7 s (bands at 2 k-points) and 11 s (bands at 32 k-points) on 4 vCPUs (Intel Xeon).", "The learned potential PET-OMat, relaxations of the shaken end members, with the choice of their supercell (56 atoms): 30 s on 4 vCPUs (AMD EPYC).", "icet and the learned potential PET-OMat, search for a special quasirandom structure, and its relaxation to start DFT from, 2 runs (56 atoms): 34 to 46 s each on 4 vCPUs (AMD EPYC).", "HSE06 single point with band energies (56 atoms, 12 k-points, bands at 3 k-points, spin-polarised): 4.8 min on 32 vCPUs (Intel Xeon).", "Together these used 10 vCPU-hours and 4 s of an H100.", "Its runs, timed or not, include those on its pure end members."]}}